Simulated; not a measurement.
{"formula": "Fe3Co5", "space_group": "Cmmm", "property": "magnetic ground state among collinear orders", "method": {"name": "r²SCAN", "program": "dft", "known_error": "On metals of V to Ni other than oxides and halides in our tests, it told rightly whether a magnet has a net moment or is an antiferromagnet in 82 of 96, made strong magnets' net moments 14% too large on average, and gave moments to 13 of 22 that have no magnetic order. Its competing phases and elements may have used one too. Put on one zero, their energies agreed within 0.13 meV per atom in nine of ten, but about one magnetic run in fifty ended in another state."}, "notes": ["The moments are spins alone, and a site's is that within a sphere whose radius is about 0.4 of its atom's shortest bond.", "A label such as Fe1 counts that element's sites, in the structure's order.", "Moments that are too large can reverse the polarisation's sign, as they do in iron.", "r²SCAN puts the magnetic metals Cr, Fe and Co too low in energy beside many of their compounds, so one that has been made can seem unstable, most of all where that element is among its competing phases.", "In our tests r²SCAN made most magnetic metals' net moments too large, a few by over half. A weak moment can be several times too large, and even a large one may not be real."], "caution": "Some of these results are doubtful; see the notes after them.", "structure": {"cell": {"a": 5.664, "b": 7.989, "c": 3.997}, "sites": [["Fe", "2a", 0, 0, 0], ["Fe", "4j", 0, 0.2508, 0.5], ["Co", "2b", 0.5, 0, 0], ["Co", "4e", 0.25, 0.25, 0], ["Co", "4h", 0.2494, 0, 0.5]], "relaxed_in": "r²SCAN", "starting_structure": "a calculated one from the Alexandria database"}, "values": {"magnetic_order": "ferromagnetic", "kind_of_order_is_decided_in_this_method": true, "net_moment_μB_per_formula_unit": 18.23, "magnetisation_T": 2.35, "site_moments_μB": {"Fe1": 3.02, "Fe2": 3.05, "Co1": 2.1, "Co2": 1.99, "Co3": 1.98}, "spin_polarisation_at_fermi_level_percent": -58, "list_of_orders": [{"order": "parallel spins", "energy_meV_per_magnetic_atom": 0}, {"order": "spins opposed in none of the Co3–Fe1 pairs at 2.45 Å, none of the Co2–Fe2 pairs at 2.45 Å, all of the Co1–Co2 pairs at 2.45 Å and all of the Co1–Fe2 pairs at 2.82 Å", "energy_meV_per_magnetic_atom": 139}, {"order": "parallel spins on Fe2, Co1, Co2 and Co3 with Fe1 opposed (1.0 to 3.0 μB on Fe)", "energy_meV_per_magnetic_atom": 220}, {"order": "spins opposed in all of the Co3–Fe1 pairs at 2.45 Å, all of the Co2–Fe2 pairs at 2.45 Å, all of the Co1–Co2 pairs at 2.45 Å and none of the Co1–Fe2 pairs at 2.82 Å (1.2 to 1.9 μB on Co)", "energy_meV_per_magnetic_atom": 422}]}, "ground_state": {"method": "r²SCAN", "program": "dft", "energy_above_hull_meV_per_atom": 15}, "notes_on_the_results": {"notes": ["By their coarse meshes of k-points, the list's energies can be several meV off.", "The polarisation is averaged over about 0.1 eV, and is negative since it favours the minority spin.", "This is the lowest state found from 42 collinear starts. The list's distances and energies, per Fe or Co atom, are from rougher runs with fewer k-points, on the structure relaxed from parallel spins. The list leaves out further states, from +237 up."]}}